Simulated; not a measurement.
{"formula": "K3Tl(SO4)2", "space_group": "P-3m1", "property": "Bader charges", "method": {"name": "r²SCAN, with Bader's analysis of the density", "program": "our DFT code", "known_error": "In our tests on over 100 crystals, our DFT code's and VASP's mean charges of an element differed by 0.01 e in the median, and by about 0.3 e at most, in perchlorates, where our DFT code's match a calculation with all the electrons."}, "notes": ["A Bader charge is not an oxidation state: in a salt it's usually smaller, and in an alloy it also counts how the atoms share the space.", "Our own script averages the atoms' charges, and gives any maximum of the density on a bond between two like atoms of a non-metal or metalloid to those atoms.", "The values leave out spin–orbit coupling.", "The remaining notes are on the crystal's structure and ground state.", "The gap in r²SCAN is typically 20 to 30% too narrow, by our tests.", "With spin–orbit coupling a gap in r²SCAN is usually too narrow, so it needn't be nearer the real one than the gap without."], "structure": {"cell": {"a": 5.762, "c": 8.343}, "sites": [["K", "1a", 0, 0, 0], ["K", "2d", "1/3", "2/3", 0.2786], ["Tl", "1b", 0, 0, 0.5], ["S", "2d", "1/3", "2/3", 0.7988], ["O", "2d", "1/3", "2/3", 0.9746], ["O", "6i", 0.1929, 0.8071, 0.7375]], "relaxed_in": "r²SCAN", "starting_structure": "a calculated one, made by putting other elements into a structure from the Materials Project or the Crystallography Open Database and relaxing it with the learned potential PET-OMat"}, "values": {"mean_charges_e": {"K": 0.89, "Tl": 0.84, "S": 4.04, "O": -1.45}, "mean_basin_volumes_Å3": {"K": 20.5, "Tl": 30.2, "S": 3.6, "O": 17.4}}, "ground_state": {"method": "r²SCAN", "program": "our DFT code", "energy_above_hull_meV_per_atom": 47, "magnetic_order": "none"}, "run_times": {"this_property": ["Our DFT code, r²SCAN single point with Bader charges (14 atoms, 240 k-points): 22 s on 4 vCPUs (Intel Xeon)."]}}